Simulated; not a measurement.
{"formula": "Ba2Si3O8", "space_group": "P2_1", "property": "point defect", "of": {"defect": "P on Si's site", "site": ["Si", "2a", 0.1498, 0.0221, 0.3886]}, "method": {"name": "r²SCAN supercell at one k-point, searched from several starting structures in PBEsol, corrected for its size, and set against HSE06's band edges, with the energies of the states that are stable or nearly so from a larger supercell of 208 atoms", "program": "VASP 6.6.1, with our DFT code for the band edges and the permittivity, and pydefect 0.10.1 for the correction", "known_error": "Twenty donors' levels were 0.15 eV from measured ones on average, but the seven deeper than 0.1 eV were 0.4 off and the worst 1.4; formation energies were 0.5 eV off for Schottky and Frenkel pairs, nearly all in halides, and a like calculation of neutral oxygen vacancies was 0.8 eV off; those tests had no larger supercell."}, "notes": ["Only the nearest neighbours are listed, so longer bonds may be left out. An element's sites are numbered in the order in which the structure lists them. HSE06 often makes so wide a gap too narrow, by a few tenths of an eV or, in the widest, by over 2 eV, so levels may lie further from one edge or both than is given, and one just inside the true gap may be missed. The edges' error also passes into the formation energies of charged states, and of those with a shallow or localised carrier.", "The remaining notes are on the crystal's structure and ground state.", "The gap in r²SCAN is typically 20 to 30% too narrow, by our tests."], "caution": "Some of these results are doubtful; see the notes after them.", "values": {"host_band_gap_eV": 6.28, "stable_charges": null, "transition_levels": [{"charges": "+1/0", "above_valence_band_eV": null, "below_conduction_band_eV": null}, {"charges": "0/-1", "above_valence_band_eV": null, "below_conduction_band_eV": null}], "formation_energy_with_fermi_level_at_valence_band_top_eV": {"+1": -2.98, "0": null, "-1": 7.13}, "formation_energy_with_fermi_level_in_mid_gap_eV": 0.16, "growth_for_these_energies": {"favours_the_defect": "most", "chemical_potentials_from_elements_at_0_K_eV": {"P": -0.1, "Si": -1.31}, "in_equilibrium_with": ["solid BaSi₂O₅ from the Materials Project", "solid Ba₃P₁₄ from the Materials Project", "solid Ba₃(PO₄)₂ from the Materials Project"]}, "unpaired_electrons": {"+1": 0, "0": 1, "-1": 0}}, "structure": {"cell": {"a": 12.47, "b": 4.693, "c": 13.992, "beta": 93.49}, "sites": [["Ba", "2a", 0.0819, 0, 0.1107], ["Ba", "2a", 0.083, 0.9547, 0.6112], ["Ba", "2a", 0.356, 0.4678, 0.5308], ["Ba", "2a", 0.3568, 0.4554, 0.0329], ["Si", "2a", 0.1498, 0.0221, 0.3886], ["Si", "2a", 0.1506, 0.9311, 0.8884], ["Si", "2a", 0.2236, 0.4323, 0.7752], ["Si", "2a", 0.224, 0.5289, 0.2758], ["Si", "2a", 0.4715, 0.5256, 0.812], ["Si", "2a", 0.475, 0.5268, 0.3123], ["O", "2a", 0.0293, 0.9531, 0.4153], ["O", "2a", 0.0309, 0.0097, 0.9152], ["O", "2a", 0.1409, 0.6031, 0.8424], ["O", "2a", 0.1469, 0.356, 0.3475], ["O", "2a", 0.184, 0.8576, 0.2898], ["O", "2a", 0.1898, 0.1003, 0.7923], ["O", "2a", 0.213, 0.4494, 0.1659], ["O", "2a", 0.2135, 0.499, 0.6644], ["O", "2a", 0.2352, 0.9539, 0.9787], ["O", "2a", 0.2347, 0.9815, 0.4778], ["O", "2a", 0.3428, 0.49, 0.8272], ["O", "2a", 0.3457, 0.4971, 0.3253], ["O", "2a", 0.4649, 0.9468, 0.5886], ["O", "2a", 0.4657, 0.9443, 0.0901], ["O", "2a", 0.4962, 0.8587, 0.7855], ["O", "2a", 0.4986, 0.3592, 0.7136]], "relaxed_in": "r²SCAN", "starting_structure": "a calculated one from the Materials Project"}, "ground_state": {"method": "r²SCAN", "program": "our DFT code", "energy_above_hull_meV_per_atom": 0, "magnetic_order": "none"}, "notes_on_the_results": {"notes": ["Charges from +1 to −1 were calculated, in a supercell of 104 atoms whose images lie 9.4 Å apart. There, at one mean-value k-point, away from Γ, VASP relaxed 43 defect structures with PBEsol, and then, with r²SCAN, the best at each charge that the defect held. A relaxation stops, often at its first step in the second functional, once it is predicted to gain under 4 meV more in the first or 8 meV in the second, and that gain is counted. One that runs out of steps may have up to 50 meV left. The size correction (after Kumagai and Oba) uses a static permittivity of 6.8 to 10.0 by axis. Each of three sites of Si had its own search through the charges. The numbers here are for the site Si1, on which the defect costs least in r²SCAN, to within 0.05 eV, at a charge of −1. Of the six sites that Si has, only three were calculated.", "Aligned by the mean electrostatic potential, HSE06's valence-band top lies 0.80 eV below r²SCAN's, and its conduction-band bottom 0.31 eV above r²SCAN's, whose gap is 5.17 eV with the supercell's settings. Unless it is said below, a deep level stays put while those edges move, so its depth changes by that edge's shift.", "With r²SCAN, VASP also relaxed the states that are stable or nearly so in a larger supercell, of 208 atoms whose images lie 15.6 Å apart, and corrected them likewise. That changed their energies by −0.01 eV at +1, +0.05 eV at 0, +0.02 eV at 0 with the electron trapped and +0.37 eV at −1. The results include those changes, while the structures, the relaxation that follows a capture and any other state's energy are the first cell's. Counting from the valence-band top, the first cell alone gave (+1/−1) at 4.87 eV. Not all of that is settled.", "The charges' crossing (+1/−1) lies 5.06 eV above the valence-band top.", "At a charge of +1, it has 4 O at 1.50 to 1.58 Å, where Si had 4 O at 1.60 to 1.67 Å. At a charge of −1, it has 3 O at 1.57 to 1.69 Å, where Si had 4 O at 1.60 to 1.67 Å (of which 1 O is now 3.45 Å away), and lies 0.5 Å off the site, and 2 O atoms have moved 1.9 Å away from the defect's site. At a charge of 0 the defect has the localised electron. 31% of its orbital is on one P, with 58% in all on three O nearby. The P's 4 bonds to O, of 1.50 to 1.58 Å, lengthen by between 0.04 and 0.31 Å. The P moves 0.28 Å relative to those neighbours.", "The following capture's numbers are only for information, and aren't settled, since the energy of one of its two charges isn't. At a charge of 0 the defect can capture a hole from the valence-band top, which frees 4.90 eV. The atoms then move, by 5.0 amu^½ Å in mass-weighted distance, and give 3.56 eV to phonons, so the emission peaks at 1.34 eV. Of that relaxation, 0.40 eV is the correction for the cell's size, mostly for the ions' polarisation beyond it. The motion and its forces are only those within the cell. By the forces that set off that motion, the phonons' mean energy is 55 meV, and so the Huang–Rhys factor is 64. That makes the band 1.05 eV wide at half its height in the cold, and 1.18 eV at 300 K. The two states' parabolas cross 0.13 eV up, which is the classical barrier to capture without light. Any error in HSE06's gap passes into these energies.", "The levels on the other sites are only for information, and are from r²SCAN's energies in the first supercell, counted from HSE06's valence-band top. On Si3 it costs 0.66 eV more in mid-gap, and has (+1/−1) at 4.56 eV. On Si5 it costs 0.84 eV more in mid-gap, and has (+1/−1) at 4.81 eV.", "At a charge of 0 the electron is loosely trapped. In our tests such ones came out up to 1.1 eV deeper than in HSE06, so that charge's energy and levels aren't settled.", "These numbers aren't settled, and are only for information. The charges that came out stable are +1, 0 and −1. With the Fermi level at the valence-band top, the formation energy came out at 1.92 eV at a charge of 0. A localised carrier's energy is from an orbital of the distorted cell without it, and moves with its band edge from r²SCAN to HSE06. Counted from the valence-band top, the runs put the level (+1/0) at 4.90 eV and the level (0/−1) at 5.21 eV.", "O₂ is taken as no richer than at 1000 K and 1 bar, and all else is at 0 K. With the Fermi level less than 2.98 eV above the valence-band top its energy is below zero, so it would form until it had pushed the Fermi level back."]}, "run_times": {"this_property": ["Our DFT code, r²SCAN single point (52 atoms, 12 k-points): 16 s on 16 vCPUs (AMD EPYC).", "Our DFT code, HSE06 single point with band energies (52 atoms, 6 k-points, bands at 6 k-points): 6.8 min on 32 vCPUs (AMD EPYC).", "Our DFT code, r²SCAN single point with band energies (52 atoms, 30 k-points, bands at 4 k-points): 24 s on 16 vCPUs (AMD EPYC).", "Our DFT code, r²SCAN DFPT Γ-point phonons, permittivity and Born charges with their ground state (52 atoms, 12 k-points, further k-points of its own for the field's response): 7.2 min on 16 vCPUs (AMD EPYC).", "pydefect, finite-size charge corrections, 56 runs: 2 to 8 s each on 4 vCPUs, summing to 3.1 min.", "Its runs, timed or not, include those on the perfect crystal, and any on an element, but not those behind its hull of competing phases."]}}